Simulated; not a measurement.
{"formula": "Sc4PtAg3", "space_group": "P4/mmm", "property": "plasma frequency and Fermi velocity", "method": {"name": "r²SCAN", "program": "The DFT code and BoltzTraP2 26.3.1", "known_error": "In our tests on 28 metals, its plasma frequencies missed the measured ones by 13% in the median and were mostly too high, most of all in the magnets Fe and FeSn, at 1.7 and 2.6 times the measured."}, "notes": ["BoltzTraP2 interpolated the bands from 330 irreducible k-points. The sums over the Fermi surface are at 300 K, without spin–orbit coupling. The plasma frequency is Drude's, unscreened. All electrons are taken to have one mean free path λ, which isn't calculated. Correlations that make electrons heavier are left out."], "values": {"plasma_frequency_eV": 5.14, "rms_fermi_velocity_1e5_m_per_s": 5.45, "resistivity_times_mean_free_path_1e-16_ohm_m2": 10.6, "lowest_plasma_frequency_eV": 4.98, "highest_plasma_frequency_eV": 5.22, "resistivity_times_mean_free_path_along_best_axis_1e-16_ohm_m2": 10.0, "resistivity_times_mean_free_path_along_worst_axis_1e-16_ohm_m2": 11.9}, "structure": {"cell": {"a": 3.369, "c": 13.627}, "sites": [["Sc", "2g", 0, 0, 0.115], ["Sc", "2g", 0, 0, 0.372], ["Pt", "1c", 0.5, 0.5, 0], ["Ag", "1d", 0.5, 0.5, 0.5], ["Ag", "2h", 0.5, 0.5, 0.2455]], "relaxed_in": "r²SCAN", "starting_structure": "a calculated one from the Alexandria database"}, "ground_state": {"method": "r²SCAN", "program": "dft", "energy_above_hull_meV_per_atom": 34, "magnetic_order": "none"}, "notes_on_the_results": {"notes": ["The plasma frequency is 5.22 eV in the ab plane and 4.98 along c, with a root mean square of 5.14. On their own k-mesh, these sums have 0.66 states per eV and atom at the Fermi level.", "The resistivity times λ is 10.0 × 10⁻¹⁶ Ω m² in the ab plane and 11.9 along c, with a harmonic mean of 10.6."]}, "run_times": {"this_property": ["r²SCAN single point with band energies, 2 runs (8 atoms, 256 k-points): 16 s (bands at 63 k-points) and 17 s (bands at 144 k-points) on 4 vCPUs (AMD EPYC).", "r²SCAN single point with band energies, 3 runs (8 atoms, 256 k-points): from 11 s to 13 s (both of those: bands at 320 k-points) on 16 vCPUs (AMD EPYC), summing to 36 s.", "BoltzTraP2, band interpolation and Boltzmann transport, 3 runs (8 atoms, 8 bands): from 8 s (330 irreducible k-points) to 10 s (144 irreducible k-points) on 4 vCPUs (AMD EPYC), summing to 27 s.", "Together these used 14 vCPU-minutes."]}}